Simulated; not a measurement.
{"formula": "CaSeBr", "space_group": "C2/m", "property": "effective masses", "method": {"name": "r²SCAN+rVV10 without spin–orbit coupling or phonons, as the bare bands' conductivity masses, averaged over each edge's carriers at 300 K", "program": "The DFT code and BoltzTraP2 26.3.1", "known_error": "In our tests against HSE06 with spin–orbit coupling, r²SCAN's mean masses were 8% off for the electrons of 12 semiconductors and 13% off for the holes of nine, which were mostly too light."}, "notes": ["A carrier's mass is the harmonic mean over directions.", "The distance to the next band is the least at one k-point, among the states within 0.1 eV of the edge.", "Values are capped at 50 mₑ. A heavier mass is only rough, and the interpolation's noise can make it far too light.", "Coordinates of k are in the reciprocal axes of the conventional cell.", "The remaining notes are on the crystal's structure and ground state.", "The gap in r²SCAN+rVV10 is typically 20 to 30% too narrow, by our tests."], "values": {"electron_mass_mₑ": 0.41, "electron_masses_by_direction_mₑ": {"normal to the bc plane": 0.14, "along c": 7.6, "along b": "over 50"}, "electron_density_of_states_mass_mₑ": 2.8, "effective_density_of_conduction_states_at_300_K_per_cm3": 1.2e+20, "conduction_bottom_at": "near k = (0.5, 0, 0)", "distance_to_the_next_conduction_band_eV": 1.61, "hole_mass_mₑ": 1.2, "hole_masses_by_direction_mₑ": {"along c": 0.53, "normal to the bc plane": 1.9, "along b": "over 50"}, "hole_density_of_states_mass_mₑ": 2.8, "effective_density_of_valence_states_at_300_K_per_cm3": 1.2e+20, "valence_top_at": "zone-boundary point k = (0, 1, 0)", "distance_to_the_next_valence_band_eV": 0.37}, "structure": {"cell": {"a": 7.079, "b": 13.723, "c": 4.123, "beta": 125.66}, "sites": [["Ca", "4g", 0, 0.1378, 0], ["Se", "4i", 0.2092, 0, 0.7298], ["Br", "4h", 0, 0.2894, 0.5]], "relaxed_in": "r²SCAN+rVV10", "starting_structure": "a calculated one from the Alexandria database"}, "ground_state": {"method": "r²SCAN+rVV10", "program": "dft", "energy_above_hull_meV_per_atom": 31, "magnetic_order": "none"}, "notes_on_the_results": {"notes": ["Electrons, whose edge lies at a point near k = (0.5, 0, 0): 0.14 mₑ normal to the bc plane, 7.56 along c and 51 along b, with a harmonic mean of 0.41. Their density-of-states mass, with all bands and valleys, is 2.84 mₑ. At the edge's own wavevector, the next band lies 1.74 eV higher. Among the states within 0.1 eV of the edge, that vertical distance falls to about 1.61 eV.", "Holes, whose edge lies at the zone-boundary point k = (0, 1, 0): 0.53 mₑ along c, 1.85 normal to the bc plane and 330 along b, with a harmonic mean of 1.23. Their density-of-states mass, with all bands and valleys, is 2.84 mₑ. At the edge's own wavevector, the next band lies 0.52 eV lower. Among the states within 0.1 eV of the edge, that vertical distance falls to about 0.37 eV."]}, "run_times": {"this_property": ["r²SCAN+rVV10 single point with band energies (6 atoms, 60 k-points, bands at 103 k-points): 12 s on 4 vCPUs (Intel Xeon).", "r²SCAN+rVV10 single point with band energies, 4 runs (6 atoms, 60 k-points): from 8 s (bands at 296 k-points) to 12 s (bands at 320 k-points) on 16 vCPUs (Intel Xeon), summing to 41 s.", "BoltzTraP2, band interpolation and Boltzmann transport (6 atoms, 3 bands, 630 irreducible k-points): 7 s on 4 vCPUs (AMD EPYC).", "Together these used 12 vCPU-minutes."]}}